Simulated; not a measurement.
{"formula": "Ba4RhO6", "space_group": "R-3c", "property": "electronic permittivity and Born charges", "method": {"name": "HSE06 perturbation theory, with the ions held, on the structure from r²SCAN, in its magnetic order and averaged over that order's domains", "program": "dft", "known_error": "In our tests of HSE06 on 15 magnetic insulators, beside four in which it gave no value or didn't finish, the electronic permittivity was typically 6% from the measured one, and no crystal's mean error was much over 10%, except in two compounds of Eu, whose values were 20 and 51% too high, but no tested crystal had a moment on a 4d or 5d metal."}, "notes": ["The indices and the reflectance, at normal incidence, hold well below the gap and above the vibrations, and the polarisability is by Clausius and Mossotti's relation. A single permittivity is a mean over directions, and the single index and the reflectance follow from the mean electronic permittivity. The principal indices are listed lowest first, and the birefringence is their spread.", "Tensors have x along a and y in the plane of a and b, and a Born tensor is that of the atom at its site's listed position, with a row for each direction of the field. An element's sites are numbered in the structure's order.", "The structure's stability wasn't tested in HSE06.", "The remaining notes are on the crystal's structure and ground state.", "r²SCAN can choose the wrong magnetic order, or give one to a crystal that really has none."], "caution": "Some of these results are doubtful; see the notes after them.", "values": {"electronic_permittivity": 4.55, "refractive_index": 2.13, "principal_refractive_indices": [2.116, 2.116, 2.169], "birefringence": 0.053, "reflectance_below_the_gap": 0.131, "electronic_polarisability_Å3_per_formula_unit": 24.7, "electronic_permittivity_tensor": [[4.48, 0, 0], [0, 4.48, 0], [0, 0, 4.7]], "born_charges_e": [{"site": "Ba1", "mean": 2.79, "tensor": [[1.78, 0, 0], [0, 1.78, 0], [0, 0, 4.82]]}, {"site": "Ba2", "mean": 2.81, "tensor": [[2.57, 0, 0], [0, 3.4, 0.79], [0, 0.63, 2.46]]}, {"site": "Rh", "mean": 3.42, "tensor": [[3.43, 0, 0], [0, 3.43, 0], [0, 0, 3.39]]}, {"site": "O", "mean": -2.44, "tensor": [[-2.04, 0.44, -0.34], [0.38, -2.68, 0.64], [-0.28, 0.59, -2.6]]}]}, "structure": {"cell": {"a": 10.223, "c": 12.652}, "sites": [["Ba", "6a", 0, 0, 0.25], ["Ba", "18e", 0.3691, 0, 0.25], ["Rh", "6b", 0, 0, 0], ["O", "36f", 0.0219, 0.176, 0.4064]], "relaxed_in": "r²SCAN", "starting_structure": "a calculated one from the Alexandria database"}, "ground_state": {"method": "r²SCAN", "program": "dft", "energy_above_hull_meV_per_atom": 0, "magnetic_order": "antiferromagnetic"}, "notes_on_the_results": {"notes": ["Where the gap without exact exchange is narrow or closed, as it is here, HSE06's electronic permittivity can be far off.", "The remaining notes are on the crystal's structure and ground state.", "A distortion to a lower symmetry strains the crystal by up to 0.5% and shifts atoms by up to 0.05 Å, which is averaged out in the structure that is given.", "Without a U, the gap in r²SCAN of a compound with moments on an open d shell can be several times too narrow.", "The ground state leaves out spin–orbit coupling, which is strong on Rh, and can change or remove the moments, and with them the order and any gap."]}, "run_times": {"this_property": ["HSE06 single point (44 atoms, 12 k-points, spin-polarised): 3.4 min on 16 vCPUs (Intel Xeon).", "HSE06 DFPT permittivity and Born charges with their ground state (44 atoms, 12 k-points, further k-points of its own for the field's response, spin-polarised): 30 min on 32 vCPUs (Intel Xeon).", "Together these used 17 vCPU-hours."]}}